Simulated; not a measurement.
{"formula": "TiAuIn", "space_group": "F-43m", "property": "effective masses", "method": {"name": "r²SCAN without spin–orbit coupling or phonons, as the bare bands' conductivity masses, averaged over each edge's carriers at 300 K", "program": "The DFT code and BoltzTraP2 26.3.1", "known_error": "In our tests against HSE06 with spin–orbit coupling, r²SCAN's mean masses were 8% off for the electrons of 12 semiconductors and 13% off for the holes of nine, which were mostly too light."}, "notes": ["The distance to the next band is the least at one k-point, among the states within 0.1 eV of the edge.", "Spin–orbit coupling on its heavy atoms can change the masses markedly.", "Spin–orbit coupling splits a degenerate valence top, and in our tests on nine cubic crystals made the holes' density-of-states mass 1.8 times lighter.", "The remaining notes are on the crystal's structure and ground state.", "In an intermetallic compound, boride, carbide or silicide of a transition metal, the gap in r²SCAN can be too wide as well as too narrow."], "caution": "The crystal's structure or ground state is in some doubt; see the notes after the results.", "values": {"electron_mass_mₑ": 0.79, "electron_density_of_states_mass_mₑ": 1.8, "effective_density_of_conduction_states_at_300_K_per_cm3": 6e+19, "conduction_bottom_at": "X", "distance_to_the_next_conduction_band_eV": 0.34, "hole_mass_mₑ": 1.7, "hole_density_of_states_mass_mₑ": 6.4, "effective_density_of_valence_states_at_300_K_per_cm3": 4e+20, "valence_top_at": "Γ", "distance_to_the_next_valence_band_eV": 0.0}, "structure": {"cell": {"a": 6.29}, "sites": [["Ti", "4a", 0, 0, 0], ["Au", "4c", 0.25, 0.25, 0.25], ["In", "4b", 0.5, 0.5, 0.5]], "relaxed_in": "r²SCAN", "starting_structure": "a calculated one from the Alexandria database"}, "ground_state": {"method": "r²SCAN", "program": "dft", "energy_above_hull_meV_per_atom": 4, "magnetic_order": "none"}, "notes_on_the_results": {"notes": ["Three bands meet at the valence top.", "The remaining notes are on the crystal's structure and ground state.", "Learned potentials relaxed some other structures of this formula and put them higher, and DFT didn't calculate them, so one may still be lower."]}, "run_times": {"this_property": ["r²SCAN single point with band energies, 7 runs (3 atoms, 7×7×7 k-mesh): from 6 s (bands at 1 k-point) to 13 s (bands at 320 k-points) on 4 vCPUs (AMD EPYC), summing to 64 s.", "BoltzTraP2, band interpolation and Boltzmann transport (3 atoms, 5 bands, 567 irreducible k-points): 31 s on 4 vCPUs (AMD EPYC).", "Together these used 6.3 vCPU-minutes."]}}